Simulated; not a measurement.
{"material": "amorphous Si₇₃La₁₅Ba₁₂ oxide", "family": "silicate glasses and oxynitrides", "design": {"base": "Si", "second": "La", "second_percent": 15, "third": "Ba", "third_percent": 12, "fourth": null, "fourth_percent": 0, "nitrogen": 0}, "nominal_atomic_percent": {"Ba": 4.28, "La": 5.35, "O": 64.35, "Si": 26.02}, "method": "The learned potential PET-MAD-S 1.6 cooled 6 melts of about 100 atoms (starting temperature 3600 to 4500 K) at 80 to 99 K/ps, with its pressure corrected to DFT's, to 45% of their starting temperature, and then to 300 K in a few ps. r²SCAN+rVV10 then relaxed each glass's atoms and volume at 0 K. Springs kept the hot anions from pairing. So fast a quench leaves more disorder than a real glass has, and the composition may really crystallise or unmix. VASP then calculated the cells in r²SCAN+rVV10 at one k-point, without spin. A cell counts as relaxed if no force is over 0.15 eV/Å. A learned potential proposes how the ions follow a strain or a field, and directions in which it slides are pinned. That can leave one cell's modulus a fifth too high. The moduli are Voigt's averages, an upper bound. Neighbours are counted within 1.32 times the cation's usual distance to its three nearest anions, and their means are over the cations. The mean bond length averages each kind of bond's median. The formation energy is from the elements' crystals and molecules, whose runs had their own cutoff and k-meshes, with no correction. ε∞ and the Born charges are plain r²SCAN's. The spectrum is VASP's r²SCAN+U, with a U of 3 eV on La's 4f shell, in Dudarev's form. It is of independent electrons on a 2×2×2 mesh, with the empty bands raised by HSE06's shift from r²SCAN+U's levels. Tauc's line is fitted where α is 30,000 to 200,000 per cm, and no gap is given where it ends well below the cells' lowest transitions. The index is at 633 nm, from ε∞ in a finite field, with that spectrum's dispersion.", "check_against_measurements": {"summary": "Against measurements on dense films and bulk glasses of oxides and oxynitrides, this method's mean error, and its root-mean-square error in a change, were: density 1% low and 5% (45 cases); Young's modulus 18% low and 21% (29 cases); index 1% high and 3% (34 cases); dielectric constant κ 3% low and 37% (76 cases); Tauc gap 13% low and 23% (31 cases, and 1 with no value). Over amorphous materials of all sorts, they were 1% high and 2% for 50 bond lengths, and 1% high and 13% for 53 coordination numbers. No formation energy or thermal conductivity was compared. Those cases had no U on La, so the Tauc gap and the index with it haven't been compared with measurements.", "properties": {"density": {"bar": "met", "least_change_taken_as_resolved": "12%"}, "Young's modulus": {"bar": "missed, with an error in a change of 21% (23% among films), against a bar of 11% and 64% for predicting no change", "least_change_taken_as_resolved": "26%"}, "refractive index": {"bar": "missed, with an error in a change of 4.1% among films, against a bar of 3.5% and 19% for predicting no change", "least_change_taken_as_resolved": "7%"}, "dielectric constant κ": {"bar": "missed, with an error in a change of 37% (45% among films), against a bar of 15% and 90% for predicting no change", "least_change_taken_as_resolved": "57%"}, "Tauc gap": {"bar": "missed, with an error in a change of 23%, against a bar of 9% and 39% for predicting no change", "least_change_taken_as_resolved": "26%"}, "mean bond length": {"bar": "missed, with an error in a change of 2.7% among films, against a bar of 2% and 22% for predicting no change", "least_change_taken_as_resolved": "4%"}, "mean coordination number": {"bar": "missed, with an error in a change of 13% (15% among films), against a bar of 10% and 69% for predicting no change", "least_change_taken_as_resolved": "17%"}}}, "density_g_per_cm3": {"mean": 3.501, "standard_error": 0.076, "cells": 6}, "youngs_modulus_gpa": {"mean": 63.697, "standard_error": 3.771, "cells": 6}, "refractive_index": {"mean": 1.629, "standard_error": 0.018, "cells": 4}, "static_dielectric_constant": {"mean": 8.255, "standard_error": 0.584, "cells": 4}, "tauc_gap_ev": {"mean": 6.577, "standard_error": 0.089, "cells": 4}, "mean_coordination": {"mean": 4.841, "standard_error": 0.068, "cells": 6}, "mean_bond_length_angstrom": {"mean": 2.029, "standard_error": 0.018, "cells": 6}, "formation_energy_ev_per_atom": {"mean": -3.159, "standard_error": 0.014, "cells": 6}, "reuss_lower_bound_on_youngs_modulus_gpa": 53.326, "neighbours": {"Ba": {"O": {"number": 7.654, "median_distance_angstrom": 2.798}}, "La": {"O": {"number": 6.625, "median_distance_angstrom": 2.491}}, "O": {"Ba": {"number": 0.516, "median_distance_angstrom": 2.798}, "La": {"number": 0.549, "median_distance_angstrom": 2.491}, "Si": {"number": 1.619, "median_distance_angstrom": 1.628}}, "Si": {"O": {"number": 4.006, "median_distance_angstrom": 1.628}}}, "spectrum": {"note": "Near and below the gap it includes the defect states that so fast a quench leaves.", "photon_energy_ev": [5.6, 6.1, 6.6, 7.1, 7.6, 8.1, 8.6, 9.1, 9.6], "epsilon_2": [0.001, 0.009, 0.033, 0.142, 0.413, 0.878, 1.498, 1.834, 2.092]}, "notes_on_the_results": {"remarks": ["HSE06's highest filled and lowest empty levels at Γ, which may be a defect's, lie 6.22, 4.73, 5.94, 5.93 eV apart in the cells. It puts the six levels on each side of the gap 1.15 eV further apart, on average, than r²SCAN+U does.", "Tauc's line is fitted to the cells' mean r²SCAN+U spectrum of independent electrons, raised by that much, where α is 30,000 to 200,000 cm⁻¹. α first reaches 10,000 cm⁻¹ at 6.75 eV and 100,000 cm⁻¹ at 7.75 eV.", "The cells' own indices are 1.627, 1.580, 1.658, 1.652, and those cells' mean density is 3.494 g/cm³."]}, "run_times": ["melt and quench on the learned potential PET-MAD-S 1.6 (with VASP's single points, to correct its pressure), 6 runs (98 to 101 atoms): 6,065 to 8,910 s each on 4 vCPUs (AMD EPYC).", "r²SCAN+rVV10 relaxation in VASP, 6 runs (98 to 101 atoms): 272 to 2,309 s each on 16 vCPUs (AMD EPYC, Intel Xeon).", "r²SCAN response to a field in VASP, 4 runs (98 to 101 atoms): 1,168 to 2,455 s each on 16 vCPUs (AMD EPYC, Intel Xeon).", "r²SCAN response to a field in VASP (again, by damped steps, as the Born charges had missed their sum rule), 2 runs (101 atoms): 1,863 to 2,414 s each on 16 vCPUs (AMD EPYC).", "r²SCAN+rVV10 force constants in VASP, 4 runs (98 to 101 atoms): 621 to 1,215 s each on 16 vCPUs (AMD EPYC, Intel Xeon).", "r²SCAN+rVV10 elastic constants in VASP, 6 runs (98 to 101 atoms): 965 to 2,016 s each on 16 vCPUs (AMD EPYC, Intel Xeon).", "HSE06 levels in VASP, 4 runs (98 to 101 atoms): 299 to 773 s each on 16 vCPUs (AMD EPYC, Intel Xeon).", "r²SCAN+U levels in VASP, 4 runs (98 to 101 atoms): 160 to 223 s each on 4 vCPUs (AMD EPYC).", "r²SCAN+U optical spectrum in VASP, 4 runs (98 to 101 atoms): 625 to 1,181 s each on 16 vCPUs (AMD EPYC, Intel Xeon)."]}